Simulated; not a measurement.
{"formula": "Ti8In", "space_group": "I4/mmm", "property": "orbital make-up of the electronic states", "method": {"name": "r²SCAN, with Löwdin's projections of the states", "program": "our DFT code", "known_error": "In our tests on 61 crystals, our DFT code and VASP agreed within 0.05 eV on a centre and 1 point on a share nine times in ten, but another choice of orbitals often changes a share by 10 to 60% of itself, and typically moves a centre by 0.1 eV, or by 0.3 for an early metal's d and 0.7 for a metal's p."}, "notes": ["Our DFT code projects the states on free atoms' orbitals, made orthogonal by Löwdin's method, and our own script averages over energy, so counts and shares are approximate.", "A shell's centre is the mean energy of the middle 80% of its filled states, over all its element's atoms, and its marks are the means around their 10% and 90% points. Its count includes its share of the bonds, so a formally empty shell has one too.", "Energies are from the Fermi level, and states are counted down to −17 eV. A shell may have gaps between its marks, so its centre is a mean and needn't be a level. Weight in a distant band can pull a mark far out, and the centre too.", "Densities of states are of both spins, and are converged to about 5%, except beside narrow peaks and in dips. Those at the Fermi level are averaged over about 0.1 eV, so beside a steep edge they take in its tail.", "The rest of the states lies in shells that aren't named, such as most elements' outer s, or in no orbital, as between the atoms. Most metals' empty p shells aren't projected on, so their neighbours' counts and shares take in part of that weight.", "These states are calculated without spin–orbit coupling, which would split In 5p."], "caution": "The crystal's structure or ground state is in some doubt; see the notes after the results.", "structure": {"cell": {"a": 8.929, "c": 4.011}, "sites": [["Ti", "8h", 0.3287, 0.3287, 0], ["Ti", "8i", 0.339, 0, 0], ["In", "2a", 0, 0, 0]], "relaxed_in": "r²SCAN", "starting_structure": "a calculated one from the Alexandria database"}, "values": {"filled_shells": {"Ti 3d": {"electrons_per_atom": 2.9, "centre_eV": -1.16, "lower_mark_eV": -2.5, "upper_mark_eV": -0.3}, "In 5s": {"electrons_per_atom": 1.2, "centre_eV": -6.28, "lower_mark_eV": -7.4, "upper_mark_eV": -3.2}, "In 5p": {"electrons_per_atom": 2.9, "centre_eV": -2.43, "lower_mark_eV": -4.4, "upper_mark_eV": -0.6}}, "states_at_the_fermi_level_per_eV_per_atom": 0.92, "mean_states_per_eV_per_atom_in_ranges_from_the_fermi_level": {"−1.5 to 0 eV": 1.35, "−0.3 to 0 eV": 1.2, "0 to 0.3 eV": 1.07, "0 to 1.5 eV": 1.38}, "shares_at_the_fermi_level_percent": {"Ti 3d": 85, "In 5p": 3, "the rest": 12}, "states_at_the_fermi_level_per_eV_per_atom_of_its_element": {"Ti 3d": 0.88, "In 5s": 0.033, "In 5p": 0.25}}, "ground_state": {"method": "r²SCAN", "program": "our DFT code", "energy_above_hull_meV_per_atom": 33, "magnetic_order": "antiferromagnetic", "kind_of_order_is_decided_in_this_method": false}, "notes_on_the_results": {"notes": ["Within 1.5 eV of the Fermi level the density of states, per eV and atom and averaged over about 0.1 eV, is highest (2.05) at the upper end of that range. Within 1.5 eV of the Fermi level it is lowest (0.92) at the Fermi level.", "The remaining notes are on the crystal's structure and ground state.", "The magnetic order is undecided, since the lowest states are too close to rank with confidence. DFT often gives a metal weak moments that the real one lacks, so this one's may not be real."]}, "run_times": {"this_property": ["Our DFT code, r²SCAN single point with density of states (9 atoms, 10×10×10 k-mesh, 18×18×18 k-mesh for the density of states, spin-polarised): 4.4 min on 16 vCPUs (AMD EPYC)."]}}